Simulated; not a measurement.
{"formula": "K2CO3", "space_group": "C2/c", "property": "dielectric response", "method": {"name": "r²SCAN perturbation theory, at 0 K", "program": "dft", "known_error": "In our tests against measurements, in r²SCAN, electronic permittivities of main-group and closed-shell compounds were typically 4% too high (65 crystals), and static ones under 20 were 4% off (85, mostly measured at room temperature)."}, "notes": ["The indices and the reflectance, at normal incidence, hold well below the gap and above the vibrations, and the polarisability is by Clausius and Mossotti's relation. A single permittivity is a mean over directions, and the single index and the reflectance follow from the mean electronic permittivity. The principal indices are listed lowest first, and the birefringence is their spread.", "Tensors have x along a and y in the plane of a and b, and a Born tensor is that of the atom at its site's listed position, with a row for each direction of the field. An element's sites are numbered in the structure's order.", "The listed frequencies are harmonic, at Γ and transverse, with each degenerate set given once. Stability away from Γ wasn't calculated.", "The remaining notes are on the crystal's structure and ground state.", "The gap in r²SCAN is typically 20 to 30% too narrow, by our tests."], "values": {"static_permittivity": 6.71, "electronic_permittivity": 2.29, "ionic_permittivity": 4.41, "refractive_index": 1.51, "principal_refractive_indices": [1.432, 1.552, 1.555], "birefringence": 0.123, "reflectance_below_the_gap": 0.042, "electronic_polarisability_Å3_per_formula_unit": 6.68, "static_permittivity_tensor": [[5.9, 0, 0.06], [0, 6.3, 0], [0.06, 0, 7.92]], "electronic_permittivity_tensor": [[2.37, 0, -0.12], [0, 2.41, 0], [-0.12, 0, 2.09]], "born_charges_e": [{"site": "K1", "mean": 1.24, "tensor": [[1.27, -0.04, -0.02], [-0.04, 1.25, -0.02], [-0.06, 0.01, 1.19]]}, {"site": "K2", "mean": 1.15, "tensor": [[1.17, 0, 0], [0, 1.15, 0], [0.03, 0, 1.13]]}, {"site": "C", "mean": 2.03, "tensor": [[2.62, 0, -0.99], [0, 2.97, 0], [-0.96, 0, 0.5]]}, {"site": "O1", "mean": -1.47, "tensor": [[-1.13, 0, 0.11], [0, -2.47, 0], [0.11, 0, -0.83]]}, {"site": "O2", "mean": -1.47, "tensor": [[-1.96, -0.54, 0.45], [-0.54, -1.45, 0.21], [0.44, 0.19, -0.99]]}], "infrared_active_frequencies_cm-1": [61, 95, 104, 112, 133, 160, 168, 172, 177, 189, 190, 203, 683, 689, 866, 1073, 1406, 1412], "permittivity_that_each_adds": [0.8, 0.4, 0.0, 0.17, 0.58, 0.03, 0.46, 0.01, 0.35, 0.5, 0.78, 0.09, 0.0, 0.0, 0.01, 0.0, 0.12, 0.12], "other_optical_frequencies_cm-1": [82, 104, 105, 119, 147, 150, 171, 174, 188, 685, 690, 870, 1074, 1414, 1422], "highest_polar_longitudinal_frequency_cm-1": 1513}, "measured": ["Measured on K2CO3 (monoclinic): refractive index 1.426 (at 589 nm, lower of two listed indices).", "Measured on K2CO3 (monoclinic): refractive index 1.531 (at 589 nm, single index listed).", "Measured on K2CO3 (monoclinic): refractive index 1.531 (at 589 nm, single value listed).", "Measured on K2CO3 (P21/c): static permittivity 5.6 (288 K, at 100 MHz).", "Measured on K2CO3 (P21/c): static permittivity 4.96 (291 K, dielectric measurement at 200 kHz).", "Measured on K2CO3 (phase not stated): static permittivity 4.96 (291 K, at 0.2 MHz)."], "structure": {"cell": {"a": 5.592, "b": 10.033, "c": 6.752, "beta": 100.83}, "sites": [["K", "4a", 0, 0, 0], ["K", "4e", 0, 0.3344, 0.25], ["C", "4e", 0, 0.6681, 0.25], ["O", "4e", 0, 0.7969, 0.25], ["O", "8f", 0.1719, 0.3959, 0.6872]], "relaxed_in": "r²SCAN", "starting_structure": "a calculated one from the Materials Project"}, "ground_state": {"method": "r²SCAN", "program": "dft", "energy_above_hull_meV_per_atom": 0, "magnetic_order": "none"}, "notes_on_the_results": {"notes": ["Of the 4.41 that the ions add to the mean permittivity, 0.80 comes from the vibration at 61 cm⁻¹ (kinetic energy 50% K and 49% O), 0.78 from that at 190 cm⁻¹ (46% K and 45% O) and 0.58 from that at 133 cm⁻¹ (71% K and 25% O). The polar vibrations' mean frequency, weighted by what each adds and taken over inverse squares, is 109 cm⁻¹.", "The lowest optical vibration's kinetic energy is 50% K and 49% O, and the highest one's 73% C and 27% O.", "The structure's symmetry forbids piezoelectricity."]}, "run_times": {"this_property": ["r²SCAN DFPT Γ-point phonons, permittivity and Born charges with their ground state (12 atoms, 48 k-points, further k-points of its own for the field's response): 20 s on 16 vCPUs (AMD EPYC)."]}}